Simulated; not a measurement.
{"formula": "Bi2InO4F", "space_group": "C2/m", "property": "relaxed structure and formation energy", "method": {"name": "r²SCAN", "program": "dft", "known_error": "On oxides and halides in our tests, it missed measured formation enthalpies by 0.07 eV per atom and volumes by 1% on average. Its competing phases and elements may have used any of our builds. Put on one zero, their energies agreed within 0.13 meV per atom in nine of ten, but about one magnetic run in fifty ended in another state."}, "notes": ["A learned potential took the relaxation's first steps, and DFT finished it. No distortion of lower symmetry was looked for, except any that an order of spins or orbitals brings, so the crystal may be unstable against one.", "The values with spin–orbit coupling rest on a further run, with no atom moved. All the others leave it out. In our tests on four compounds of Pb, formation energies lay 0.12 eV per atom below measured enthalpies on average without the coupling, and 0.03 below with it.", "The hull is built from a list of measured and predicted phases of these elements, in the same method. Most of those were relaxed by a learned potential and then loosely by DFT, which in a few left the potential's cell as it was.", "Without spin–orbit coupling, which lowers free atoms of Tl, Pb, Bi and Po, the cohesive energy is too high.", "A label such as O1 counts that element's sites, in the structure's order.", "Our list of phases has no other structure of this formula, so none was compared.", "With spin–orbit coupling a gap in r²SCAN is usually too narrow, so it needn't be nearer the real one than the gap without."], "caution": "Some of these results are doubtful; see the notes after them.", "values": {"formation_energy_eV_per_atom": -1.657, "energy_above_hull_meV_per_atom": 51, "cohesive_energy_eV_per_atom": 4.06, "band_gap_eV": 2.73, "gap_is_direct": false, "least_direct_gap_eV": 2.78, "density_g_per_cm3": 9.08, "volume_Å3_per_atom": 14.07, "magnetic_order": "none", "formation_energy_with_spin_orbit_eV_per_atom": -1.537, "band_gap_with_spin_orbit_eV": 2.51, "least_direct_gap_with_spin_orbit_eV": 2.56, "dimensions_of_bonding": 3, "is_polar": false, "nearest_neighbours_Å": {"In–O": 2.2, "Bi–O": 2.25, "Bi–F": 2.6}, "neighbours": {"Bi": "6 O (4 at 2.25 to 2.50 and 2 at 2.82 Å) and 2 F at 2.60 Å", "In": "6 O (2 at 2.20 and 4 at 2.23 Å) [InO₆ octahedron, angles 79 to 101°]", "O1": "1 In at 2.20 Å and 3 Bi (2 at 2.25 and 1 at 2.50 Å)", "O2": "2 In at 2.23 Å and 3 Bi (1 at 2.27 and 2 at 2.82 Å)", "F": "4 Bi at 2.60 Å"}, "shortest_distances_of_other_pairs_Å": {"Bi–Bi": 3.42, "In–In": 3.42, "Bi–In": 3.46}, "lowest_mixture_of_other_formulas": [{"formula": "BiOF", "space_group": "P4/nmm", "share_of_atoms": 0.375, "formation_energy_eV_per_atom": -1.944, "structure_is_from": "the Materials Project"}, {"formula": "Bi2O3", "space_group": "P2_1/c", "share_of_atoms": 0.312, "formation_energy_eV_per_atom": -1.284, "structure_is_from": "the Materials Project"}, {"formula": "In2O3", "space_group": "Ia-3", "share_of_atoms": 0.312, "formation_energy_eV_per_atom": -1.851, "structure_is_from": "the Materials Project"}], "energy_above_that_mixture_meV_per_atom": 51}, "structure": {"cell": {"a": 10.642, "b": 3.423, "c": 6.812, "beta": 114.89}, "sites": [["Bi", "4i", 0.1958, 0, 0.7023], ["In", "2a", 0, 0, 0], ["O", "4i", 0.1746, 0, 0.3223], ["O", "4i", 0.377, 0, 0.034], ["F", "2d", 0, 0.5, 0.5]], "relaxed_in": "r²SCAN", "before_relaxation": {"source": "a calculated one, made by putting other elements into a structure from the Materials Project or the Crystallography Open Database and relaxing it with the learned potential PET-OMat", "space_group": "C2/m", "cell": {"a": 10.791, "b": 3.451, "c": 6.861, "beta": 114.96}, "sites": [["Bi", "4i", 0.195, 0, 0.7014], ["In", "2a", 0, 0, 0], ["O", "4i", 0.1748, 0, 0.3234], ["O", "4i", 0.3767, 0, 0.0358], ["F", "2d", 0, 0.5, 0.5]]}}, "notes_on_the_results": {"notes": ["In a separate calculation of its elastic constants at 0 K, a strain lowered the structure's energy, so it came out mechanically unstable. These values are for it undistorted.", "Through its 6 O and 2 F, Bi shares faces with 2 Bi, edges with 5 Bi and 3 In, and corners with 2 Bi and 3 In. Through its 6 O, In shares edges with 6 Bi and 2 In, and corners with 6 Bi.", "The formation energy is relative to rhombohedral Bi, tetragonal In, O₂ molecules and F₂ molecules.", "No moments survive from a start with parallel spins.", "The band gap is indirect, from a point near k = (0.63, 0, −0.39) to a point near k = (0.64, 0, −0.52). At their nearest, the two edges' k-points lie 0.13 Å⁻¹ apart. The least direct gap lies at a point near k = (0.65, 0, −0.48). Here k is in the reciprocal axes of the conventional cell.", "Without spin–orbit coupling, a wide gap in r²SCAN of an oxide of Bi is typically within about 10% of the measured edge of absorption."]}, "run_times": {"relaxation_and_ground_state": ["r²SCAN single point, 2 runs (8 atoms): 7 s (60 k-points) and 17 s (108 k-points, spin-polarised) on 4 vCPUs.", "r²SCAN relaxation, 2 runs (8 atoms): 9 s (384 k-points, 2 steps) and 17 s (108 k-points, 8 steps) on 4 vCPUs.", "r²SCAN single point with band energies, 3 runs (8 atoms, 108 k-points): from 5 s (bands at 30 k-points) to 11 s (bands at 139 k-points) on 4 vCPUs, summing to 23 s.", "r²SCAN+SOC single point with band energies, 2 runs (8 atoms, 60 k-points): 12 s (bands at 12 k-points) and 36 s (with a search for the band edges over many further k-points) on 4 vCPUs.", "Together these used 8.1 vCPU-minutes."]}}